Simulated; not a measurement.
{"series": "Splitting the dimer of M(OMe)4, in the gas", "what_changes": "the central atom, M", "about": "These values are gathered from the members' own records, and the series may have further members that aren't given here. A pair of members is compared in the methods that have both. The methods disagree on it if two put it in opposite orders, each by more than any stated margin, and it's otherwise too close to tell if one is within that margin. Signs are counted likewise. A percentage is null where the mean size is within the margin. Agreement between methods doesn't show that they're right.", "quantities": [{"quantity": "the reaction's enthalpy at 298 K, in kJ/mol", "methods_and_checks": ["Single points, in Gaussian bases, on PBE0-D3(BJ) structures, with shared vibrational and spin–orbit terms. CCSD(T) is in a triple-zeta basis, with MP2's correction to quadruple zeta. A member may never have been made. The check that follows covers only the members that are marked as within it. On 20 measured enthalpies of splitting dimers (halides of Li, Na, K, Al, Ga, In, Sn and Fe, and Al2Me6), ωB97M-V is off by a mean of 5 kJ/mol (3.1%), and passes the marks that were set beforehand."], "members": [{"member": "Ti(OMe)4", "note": "The dimer is bridged by 2 OMe.", "ωB97M-V": 106.8, "PBE0-D3(BJ)": 93.3, "r²SCAN-D4": 100.5, "ωB97M(2)": 115.2}, {"member": "Zr(OMe)4", "note": "The dimer is bridged by 2 OMe.", "ωB97M-V": 138.7, "PBE0-D3(BJ)": 124.6, "r²SCAN-D4": 133.5, "ωB97M(2)": 140.2}, {"member": "Hf(OMe)4", "note": "The dimer is bridged by 2 OMe.", "ωB97M-V": 148.9, "PBE0-D3(BJ)": 132.2, "r²SCAN-D4": 138.8, "ωB97M(2)": 154.3}, {"member": "V(OMe)4", "note": "The dimer is bridged by 2 OMe. In ωB97M-V the broken-symmetry singlet (a mixture of spins, with ⟨S²⟩ = 1.01 in ωB97M-V) of [V(OMe)4]2 is only 0 kJ/mol higher, which is too little to be sure of its spin.", "ωB97M-V": 110.3, "PBE0-D3(BJ)": 96.6, "r²SCAN-D4": 103.6, "ωB97M(2)": 121.6}, {"member": "Mo(OMe)4", "note": "The dimer is bridged by 2 OMe. In ωB97M-V, [Mo(OMe)4]2 is a mixture of spins (⟨S²⟩ is 2.00, against 0.00 for a pure singlet), and its energy isn't corrected for that. In ωB97M-V the quintet of [Mo(OMe)4]2 is only 5 kJ/mol higher, which is too little to be sure of its spin. The methods disagree on the spin of Mo(OMe)4: the triplet is lower in PBE0-D3(BJ) and r²SCAN-D4. Every value is for the singlet.", "ωB97M-V": 190.1, "PBE0-D3(BJ)": 194.1, "r²SCAN-D4": 181.1, "ωB97M(2)": 172.8}, {"member": "Sn(OMe)4", "note": "The dimer is bridged by 2 OMe.", "ωB97M-V": 152.9, "PBE0-D3(BJ)": 137.6, "r²SCAN-D4": 150.9, "ωB97M(2)": 149.4}], "agreement": {"margin": 4.0, "all methods": {"on_each_member's_sign": {"agree": 6, "disagree": 0}, "on_each_pair's_order": {"agree": 13, "disagree": 1, "too_close_to_tell": 1}}, "PBE0-D3(BJ) against ωB97M-V": {"on_each_member's_sign": {"agree": 6, "disagree": 0}, "on_each_pair's_order": {"agree": 13, "disagree": 0, "too_close_to_tell": 2}, "mean_difference": -11.6, "mean_absolute_difference_as_percent_of_the_mean_size": 9.1, "mean_absolute_difference_in_changes_between_members_as_percent_of_their_mean_size": 19.7}, "r²SCAN-D4 against ωB97M-V": {"on_each_member's_sign": {"agree": 6, "disagree": 0}, "on_each_pair's_order": {"agree": 13, "disagree": 0, "too_close_to_tell": 2}, "mean_difference": -6.55, "mean_absolute_difference_as_percent_of_the_mean_size": 4.6, "mean_absolute_difference_in_changes_between_members_as_percent_of_their_mean_size": 9.4}, "ωB97M(2) against ωB97M-V": {"on_each_member's_sign": {"agree": 6, "disagree": 0}, "on_each_pair's_order": {"agree": 13, "disagree": 0, "too_close_to_tell": 2}, "mean_difference": 0.967, "mean_absolute_difference_as_percent_of_the_mean_size": 5.6, "mean_absolute_difference_in_changes_between_members_as_percent_of_their_mean_size": 32.9}}}]}